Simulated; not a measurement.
{"formula": "Cs2HgSn3S8", "space_group": "P2_12_12_1", "property": "the gap in a hybrid whose exact exchange follows the crystal's screening at every distance", "method": {"name": "a range-separated dielectric-dependent hybrid, starting from the crystal as relaxed in r²SCAN+rVV10", "program": "dft", "run_in": "DD-RSH-CAM with spin–orbit coupling", "in_general": "DD-RSH-CAM (Chen et al., 2018, Phys. Rev. Materials 2, 073803) has full exact exchange at short range, and at long range a share 1/ε∞, by r²SCAN. Elements beyond Ni bring spin–orbit coupling, except beside some lanthanides. Zero-point motion is omitted. On 37 semiconductors without O or Cu, at measured cells, its mean error was 0.16 eV, and plain HSE06's 0.22. Many oxides' gaps are 0.5 to 1 eV too wide. The DFT code gives the permittivity, the screening and the levels. Our own scripts fit the range, and find the band edges, taking levels between the k-mesh's points from a like hybrid of shorter range."}, "structure": {"cell": {"a": 7.676, "b": 12.216, "c": 17.966}, "sites": [["Cs", "4a", 0.2353, 0.1836, 0.1594], ["Cs", "4a", 0.2468, 0.1297, 0.5515], ["Hg", "4a", 0.0262, 0.9956, 0.3488], ["Sn", "4a", 0.0147, 0.4787, 0.653], ["Sn", "4a", 0.2318, 0.4242, 0.9845], ["Sn", "4a", 0.2364, 0.4487, 0.322], ["S", "4a", 0.0059, 0.1013, 0.7385], ["S", "4a", 0.0018, 0.614, 0.5518], ["S", "4a", 0.0246, 0.8815, 0.2283], ["S", "4a", 0.0334, 0.8687, 0.4617], ["S", "4a", 0.2305, 0.8625, 0.8528], ["S", "4a", 0.2316, 0.6282, 0.1594], ["S", "4a", 0.2365, 0.6178, 0.9506], ["S", "4a", 0.2421, 0.6422, 0.3575]], "relaxed_in": "r²SCAN+rVV10", "starting_structure": "a measured one from the Crystallography Open Database"}, "values": {"band_gap_by_DD-RSH-CAM_in_eV": 3.36, "excess_of_the_least_direct_gap_over_the_band_gap_by_DD-RSH-CAM_in_eV": 0, "electronic_permittivity_by_r²SCAN": 4.73, "inverse_range_of_the_screening_in_Å⁻¹": 1.19}, "notes_on_the_results": {"notes": ["The DFT code calculated the crystal as relaxed in r²SCAN+rVV10, with no atom moved, and made its orbitals self-consistent in the dielectric-dependent hybrid DD-RSH-CAM. Here its share of exact exchange falls from 100% at short range to 21.1% at long range, and the rest is PBE's. The share is half way down when two electrons are 0.40 Å apart.", "The share at long range is the inverse of the electronic permittivity, which by perturbation theory in r²SCAN is 4.73, the mean of the principal values 4.29, 4.80 and 5.12.", "The inverse range, μ = 1.19 Å⁻¹, is fitted to the screening, as calculated at 3806 wavevectors in the random-phase approximation on r²SCAN's bands.", "Band gap in DD-RSH-CAM, with spin–orbit coupling: 3.36 eV, direct, at Γ. Without the coupling the band gap is 3.37 eV."]}, "run_times": {"this_calculation": ["r²SCAN DFPT permittivity and Born charges with their ground state (56 atoms, 12 k-points, further k-points of its own for the field's response): 8.0 min on 16 vCPUs (Intel Xeon).", "RPA@r²SCAN dielectric matrix at one q-point with its ground state (56 atoms, 1 k-point, 7,028 empty bands, 100 eV screening cutoff): 17 min on 16 vCPUs (AMD EPYC).", "DD-RSH-CAM single point (56 atoms, 4 k-points): 14 min on 32 vCPUs (Intel Xeon).", "DD-RSH-CAM's screened stand-in single point with band energies (56 atoms, 4 k-points, bands at 6 k-points): 72 min on 32 vCPUs (AMD EPYC).", "r²SCAN+SOC single point with band energies (56 atoms, 4 k-points, with a search for the band edges over many further k-points): 3.6 min on 16 vCPUs (AMD EPYC).", "DD-RSH-CAM+SOC single point (56 atoms, 4 k-points): 77 min on 32 vCPUs (AMD EPYC).", "Together these used 94 vCPU-hours."]}}